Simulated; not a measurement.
{"formula": "YAgTeSe", "space_group": "P2_1", "property": "infrared spectrum", "method": {"name": "r²SCAN+rVV10, from the harmonic vibrations at Γ and the Born charges, with the response to a field in r²SCAN", "program": "dft", "known_error": "In our tests of r²SCAN on 200 measured infrared and Raman lines of 41 crystals, half of the frequencies were within 1.6% and nine in ten within 7%, soft ones worst, but no intensity was compared with a measurement."}, "notes": ["By symmetry, the optical modes are 11A + 10B, seen in both Raman and infrared spectra.", "Only a few kinds of bond are examined in naming a mode's motion, so it may also stretch others.", "The lines are at their harmonic, transverse frequencies. Stability away from Γ wasn't calculated. Intensities are areas, averaged over directions and for a mole of the formula as it's written. A relative one has the largest as 100. Brackets give the direction of the field that is absorbed. Only the main shares of the kinetic energy are given.", "The values leave out spin–orbit coupling.", "The remaining notes are on the crystal's structure and ground state.", "r²SCAN+rVV10 puts Cu's and Ag's filled d levels too high, so such a compound's gap is typically 0.6 to 1.1 eV too narrow, and can close."], "caution": "Some of these results are doubtful; see the notes after them.", "values": {"infrared_active_lines": 21, "strongest_line_cm-1": 147, "its_intensity_km_per_mol": 230, "total_intensity_km_per_mol": 1120, "highest_polar_longitudinal_frequency_cm-1": 218, "lines": [{"frequency_cm-1": 36, "symmetry": "A (∥ b)", "relative_intensity": 0, "raman_active": true, "kinetic_energy": "Ag 85%"}, {"frequency_cm-1": 50, "symmetry": "A (∥ b)", "relative_intensity": 0, "raman_active": true, "kinetic_energy": "Ag 38%, Te 32%, Y 23%"}, {"frequency_cm-1": 50, "symmetry": "B (⊥ b)", "relative_intensity": 2, "raman_active": true, "kinetic_energy": "Ag 42%, Y 26%, Te 24%"}, {"frequency_cm-1": 63, "symmetry": "B (⊥ b)", "relative_intensity": 2, "raman_active": true, "kinetic_energy": "Ag 81%"}, {"frequency_cm-1": 65, "symmetry": "A (∥ b)", "relative_intensity": 0, "raman_active": true, "kinetic_energy": "Te 39%, Y 31%, Ag 23%"}, {"frequency_cm-1": 78, "symmetry": "A (∥ b)", "relative_intensity": 0, "raman_active": true, "kinetic_energy": "Ag 53%, Y 24%, Se 22%"}, {"frequency_cm-1": 87, "symmetry": "B (⊥ b)", "relative_intensity": 0, "raman_active": true, "kinetic_energy": "Ag 64%, Se 19%, Y 16%"}, {"frequency_cm-1": 92, "symmetry": "A (∥ b)", "relative_intensity": 6, "raman_active": true, "kinetic_energy": "Se 62%, Te 18%, Ag 17%", "motion": "stretches Ag–Se"}, {"frequency_cm-1": 123, "symmetry": "A (∥ b)", "relative_intensity": 6, "raman_active": true, "kinetic_energy": "Te 46%, Se 21%, Y 21%"}, {"frequency_cm-1": 123, "symmetry": "B (⊥ b)", "relative_intensity": 12, "raman_active": true, "kinetic_energy": "Te 50%, Ag 18%, Y 17%"}, {"frequency_cm-1": 126, "symmetry": "B (⊥ b)", "relative_intensity": 67, "raman_active": true, "kinetic_energy": "Se 43%, Ag 28%, Te 16%", "motion": "stretches Ag–Se"}, {"frequency_cm-1": 129, "symmetry": "A (∥ b)", "relative_intensity": 49, "raman_active": true, "kinetic_energy": "Te 38%, Ag 34%, Se 20%", "motion": "stretches Ag–Te"}, {"frequency_cm-1": 131, "symmetry": "B (⊥ b)", "relative_intensity": 0, "raman_active": true, "kinetic_energy": "Te 57%, Se 38%", "motion": "stretches Ag–Te"}, {"frequency_cm-1": 143, "symmetry": "A (∥ b)", "relative_intensity": 3, "raman_active": true, "kinetic_energy": "Te 71%, Se 20%"}, {"frequency_cm-1": 147, "symmetry": "B (⊥ b)", "relative_intensity": 100, "raman_active": true, "kinetic_energy": "Y 55%, Se 35%"}, {"frequency_cm-1": 154, "symmetry": "A (∥ b)", "relative_intensity": 0, "raman_active": true, "kinetic_energy": "Y 67%, Se 18%"}, {"frequency_cm-1": 161, "symmetry": "B (⊥ b)", "relative_intensity": 34, "raman_active": true, "kinetic_energy": "Te 49%, Y 43%"}, {"frequency_cm-1": 169, "symmetry": "A (∥ b)", "relative_intensity": 6, "raman_active": true, "kinetic_energy": "Y 56%, Se 40%"}, {"frequency_cm-1": 171, "symmetry": "B (⊥ b)", "relative_intensity": 55, "raman_active": true, "kinetic_energy": "Y 69%, Se 16%"}, {"frequency_cm-1": 178, "symmetry": "A (∥ b)", "relative_intensity": 92, "raman_active": true, "kinetic_energy": "Se 57%, Y 37%"}, {"frequency_cm-1": 185, "symmetry": "B (⊥ b)", "relative_intensity": 51, "raman_active": true, "kinetic_energy": "Se 83%"}]}, "structure": {"cell": {"a": 4.435, "b": 6.944, "c": 6.935, "beta": 91.11}, "sites": [["Ag", "2a", 0.0024, 0, 0.2471], ["Y", "2a", 0.2107, 0.4832, 0.2757], ["Te", "2a", 0.2921, 0.1963, 0.9476], ["Se", "2a", 0.2717, 0.7889, 0.546]], "relaxed_in": "r²SCAN+rVV10", "starting_structure": "a calculated one from the Open Quantum Materials Database"}, "ground_state": {"method": "r²SCAN+rVV10", "program": "dft", "energy_above_hull_meV_per_atom": 48, "magnetic_order": "none"}, "notes_on_the_results": {"notes": ["The second strongest line, at 178 cm⁻¹, is 92% as strong as the strongest, so a small error could make them change places.", "The Born charges, as means over directions and each element's atoms, are 1.00 for Ag, 4.32 for Y, −2.44 for Te and −2.88 for Se. A line's dipole needn't follow from the mean Born charges, since their principal values run from −3.34 to −1.60 for Te and from −3.79 to −2.00 for Se."]}, "run_times": {"this_property": ["r²SCAN+rVV10 finite-difference Γ-point phonons with their ground state (8 atoms, 112 k-points): 2.9 min on 16 vCPUs (Intel Xeon).", "r²SCAN DFPT permittivity and Born charges with their ground state (8 atoms, 112 k-points, further k-points of its own for the field's response): 55 s on 16 vCPUs (AMD EPYC).", "Together these used 61 vCPU-minutes."]}}